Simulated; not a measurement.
{"series": "Crystals in Pnma with 4 Rh, 4 Y and 4 X in the primitive cell: Hall coefficients", "what_changes": "the element X, and at times its site or the structure's type", "about": "These values are gathered from the members' own records, and the series may have further members that aren't given here. A pair of members is compared in the methods that have both. The methods disagree on it if two put it in opposite orders, each by more than any stated margin, and it's otherwise too close to tell if one is within that margin. Signs are counted likewise. A percentage is null where the mean size is within the margin. Agreement between methods doesn't show that they're right.", "quantities": [{"quantity": "the mean weak-field Hall coefficient at 295 K, for equal mean free paths, in 1e-10 m³/C", "methods_and_checks": ["Plane-wave PAW DFT, on perfect crystals at zero pressure, some of which may really be disordered, or stable only at another pressure or temperature. The main method is r²SCAN. Every method takes the main one's 0 K lattice. The transport is semiclassical, and the scattering isn't calculated: all states are assumed to have equal paths. The mean is a third of the Hall tensor's trace, and is negative for electrons. Our Hall coefficients missed their lab check, which was fixed beforehand for equal paths. In 15 nonmagnetic compounds at room temperature, two of them silicides and none an aluminide, the main method's differed from the measured ones by a median 59%, with one sign wrong, and 5 of 14 elements' signs were wrong too. For equal times the compounds' differed by 57%, with no sign wrong. With the phonons' own scattering they differed by 39%, with no sign wrong, in the 14 that gave a value. Most of the measurements are of films or were read off figures, and three doubtful ones were left out. Other studies of three of our worst misses, which we looked for only afterwards, differ from those used by up to tenfold and lie nearer to ours, so these figures may overstate our errors up to twofold."], "members": [{"member": "YRhSi (Pnma)", "note": "In HSE06 the program warned of a possible lower state, with a gap or unpaired spins, though true metals can get that warning too. None was searched for. In r²SCAN its bands' parts of the mean Hall coefficient for equal paths nearly cancel, so unequal scattering could change even its sign.", "r²SCAN": 0.274, "PBEsol": 0.471, "LAK": 0.29, "HSE06": -0.086, "r²SCAN with spin–orbit coupling": 0.382}, {"member": "YRhGa (Pnma)", "note": "In HSE06 the program warned of a possible lower state, with a gap or unpaired spins, though true metals can get that warning too. None was searched for. In r²SCAN its bands' parts of the mean Hall coefficient for equal paths nearly cancel, so unequal scattering could change even its sign. In r²SCAN its ρλ differs 5.2-fold between directions, so a polycrystal's Hall coefficient can lie far from this mean.", "r²SCAN": -0.625, "PBEsol": -0.32, "LAK": -0.744, "HSE06": -0.99, "r²SCAN with spin–orbit coupling": -0.336}, {"member": "YRhGe (Pnma)", "note": "In HSE06 the program warned of a possible lower state, with a gap or unpaired spins, though true metals can get that warning too. None was searched for. In r²SCAN its bands' parts of the mean Hall coefficient for equal paths nearly cancel, so unequal scattering could change even its sign.", "r²SCAN": 0.316, "PBEsol": 0.486, "LAK": 0.347, "HSE06": 0.021, "r²SCAN with spin–orbit coupling": 0.437}], "agreement": {"margin": 0.05, "all methods": {"on_each_member's_sign": {"agree": 1, "disagree": 1, "too_close_to_tell": 1}, "on_each_pair's_order": {"agree": 2, "disagree": 0, "too_close_to_tell": 1}}, "PBEsol against r²SCAN": {"on_each_member's_sign": {"agree": 3, "disagree": 0}, "on_each_pair's_order": {"agree": 2, "disagree": 0, "too_close_to_tell": 1}, "mean_difference": 0.224, "mean_absolute_difference_as_percent_of_the_mean_size": 55.3, "mean_absolute_difference_in_changes_between_members_as_percent_of_their_mean_size": 14.3}, "LAK against r²SCAN": {"on_each_member's_sign": {"agree": 3, "disagree": 0}, "on_each_pair's_order": {"agree": 2, "disagree": 0, "too_close_to_tell": 1}, "mean_difference": -0.024, "mean_absolute_difference_as_percent_of_the_mean_size": 13.7, "mean_absolute_difference_in_changes_between_members_as_percent_of_their_mean_size": 15.9}, "HSE06 against r²SCAN": {"on_each_member's_sign": {"agree": 1, "disagree": 1, "too_close_to_tell": 1}, "on_each_pair's_order": {"agree": 2, "disagree": 0, "too_close_to_tell": 1}, "mean_difference": -0.34, "mean_absolute_difference_as_percent_of_the_mean_size": 84.0, "mean_absolute_difference_in_changes_between_members_as_percent_of_their_mean_size": 7.4}, "r²SCAN with spin–orbit coupling against r²SCAN": {"on_each_member's_sign": {"agree": 3, "disagree": 0}, "on_each_pair's_order": {"agree": 2, "disagree": 0, "too_close_to_tell": 1}, "mean_difference": 0.173, "mean_absolute_difference_as_percent_of_the_mean_size": 42.6, "mean_absolute_difference_in_changes_between_members_as_percent_of_their_mean_size": 19.2}}}, {"quantity": "the mean weak-field Hall coefficient at 295 K, for equal relaxation times, in 1e-10 m³/C", "methods_and_checks": ["Plane-wave PAW DFT, on perfect crystals at zero pressure, some of which may really be disordered, or stable only at another pressure or temperature. The main method is r²SCAN. Every method takes the main one's 0 K lattice. The transport is semiclassical, and the scattering isn't calculated: all states are assumed to have equal times. The mean is a third of the Hall tensor's trace, and is negative for electrons. Our Hall coefficients missed their lab check, which was fixed beforehand for equal paths. In 15 nonmagnetic compounds at room temperature, two of them silicides and none an aluminide, the main method's differed from the measured ones by a median 59%, with one sign wrong, and 5 of 14 elements' signs were wrong too. For equal times the compounds' differed by 57%, with no sign wrong. With the phonons' own scattering they differed by 39%, with no sign wrong, in the 14 that gave a value. Most of the measurements are of films or were read off figures, and three doubtful ones were left out. Other studies of three of our worst misses, which we looked for only afterwards, differ from those used by up to tenfold and lie nearer to ours, so these figures may overstate our errors up to twofold."], "members": [{"member": "YRhSi (Pnma)", "note": "In HSE06 the program warned of a possible lower state, with a gap or unpaired spins, though true metals can get that warning too. None was searched for. In r²SCAN its bands' parts of the mean Hall coefficient for equal paths nearly cancel, so unequal scattering could change even its sign.", "r²SCAN": 0.072, "PBEsol": -0.222, "LAK": 0.148, "HSE06": 0.547, "r²SCAN with spin–orbit coupling": 0.119}, {"member": "YRhGa (Pnma)", "note": "In HSE06 the program warned of a possible lower state, with a gap or unpaired spins, though true metals can get that warning too. None was searched for. In r²SCAN its bands' parts of the mean Hall coefficient for equal paths nearly cancel, so unequal scattering could change even its sign. In r²SCAN its ρλ differs 5.2-fold between directions, so a polycrystal's Hall coefficient can lie far from this mean.", "r²SCAN": -0.02, "PBEsol": 0.217, "LAK": -0.199, "HSE06": -0.496, "r²SCAN with spin–orbit coupling": 0.521}, {"member": "YRhGe (Pnma)", "note": "In HSE06 the program warned of a possible lower state, with a gap or unpaired spins, though true metals can get that warning too. None was searched for. In r²SCAN its bands' parts of the mean Hall coefficient for equal paths nearly cancel, so unequal scattering could change even its sign.", "r²SCAN": 0.661, "PBEsol": 0.306, "LAK": 0.775, "HSE06": 1.31, "r²SCAN with spin–orbit coupling": 0.789}], "agreement": {"margin": 0.05, "all methods": {"on_each_member's_sign": {"agree": 1, "disagree": 2}, "on_each_pair's_order": {"agree": 2, "disagree": 1}}, "PBEsol against r²SCAN": {"on_each_member's_sign": {"agree": 1, "disagree": 1, "too_close_to_tell": 1}, "on_each_pair's_order": {"agree": 2, "disagree": 1}, "mean_difference": -0.137, "mean_absolute_difference_as_percent_of_the_mean_size": 117.7, "mean_absolute_difference_in_changes_between_members_as_percent_of_their_mean_size": 86.9}, "LAK against r²SCAN": {"on_each_member's_sign": {"agree": 2, "disagree": 0, "too_close_to_tell": 1}, "on_each_pair's_order": {"agree": 3, "disagree": 0}, "mean_difference": 0.00367, "mean_absolute_difference_as_percent_of_the_mean_size": 49.0, "mean_absolute_difference_in_changes_between_members_as_percent_of_their_mean_size": 43.0}, "HSE06 against r²SCAN": {"on_each_member's_sign": {"agree": 2, "disagree": 0, "too_close_to_tell": 1}, "on_each_pair's_order": {"agree": 3, "disagree": 0}, "mean_difference": 0.216, "mean_absolute_difference_as_percent_of_the_mean_size": 212.5, "mean_absolute_difference_in_changes_between_members_as_percent_of_their_mean_size": 165.2}, "r²SCAN with spin–orbit coupling against r²SCAN": {"on_each_member's_sign": {"agree": 2, "disagree": 0, "too_close_to_tell": 1}, "on_each_pair's_order": {"agree": 2, "disagree": 1}, "mean_difference": 0.239, "mean_absolute_difference_as_percent_of_the_mean_size": 95.1, "mean_absolute_difference_in_changes_between_members_as_percent_of_their_mean_size": 72.5}}}, {"quantity": "the transverse magnetoresistance at 295 K, in 10 T and for a path of 10 nm, in %", "methods_and_checks": ["Plane-wave PAW DFT, on perfect crystals at zero pressure, some of which may really be disordered, or stable only at another pressure or temperature. The main method is r²SCAN. Every method takes the main one's 0 K lattice. The transport is semiclassical, and the scattering isn't calculated: all states are assumed to have equal paths. It's a mean over three axes at right angles, and has no lab check."], "members": [{"member": "YRhSi (Pnma)", "note": "In HSE06 the program warned of a possible lower state, with a gap or unpaired spins, though true metals can get that warning too. None was searched for.", "r²SCAN": 0.5, "PBEsol": 0.63, "LAK": 0.49, "HSE06": 0.43, "r²SCAN with spin–orbit coupling": 1.2}, {"member": "YRhGa (Pnma)", "note": "In HSE06 the program warned of a possible lower state, with a gap or unpaired spins, though true metals can get that warning too. None was searched for.", "r²SCAN": 3.2, "PBEsol": 3.3, "LAK": 3.2, "HSE06": 3.1, "r²SCAN with spin–orbit coupling": 3.5}, {"member": "YRhGe (Pnma)", "note": "In HSE06 the program warned of a possible lower state, with a gap or unpaired spins, though true metals can get that warning too. None was searched for.", "r²SCAN": 0.67, "PBEsol": 0.75, "LAK": 0.63, "HSE06": 0.6, "r²SCAN with spin–orbit coupling": 1.2}], "agreement": {"margin": 0.01, "all methods": {"on_each_member's_sign": {"agree": 3, "disagree": 0}, "on_each_pair's_order": {"agree": 2, "disagree": 0, "too_close_to_tell": 1}}, "PBEsol against r²SCAN": {"on_each_member's_sign": {"agree": 3, "disagree": 0}, "on_each_pair's_order": {"agree": 3, "disagree": 0}, "mean_difference": 0.103, "mean_absolute_difference_as_percent_of_the_mean_size": 7.1, "mean_absolute_difference_in_changes_between_members_as_percent_of_their_mean_size": 1.9}, "LAK against r²SCAN": {"on_each_member's_sign": {"agree": 3, "disagree": 0}, "on_each_pair's_order": {"agree": 3, "disagree": 0}, "mean_difference": -0.0167, "mean_absolute_difference_as_percent_of_the_mean_size": 1.1, "mean_absolute_difference_in_changes_between_members_as_percent_of_their_mean_size": 1.5}, "HSE06 against r²SCAN": {"on_each_member's_sign": {"agree": 3, "disagree": 0}, "on_each_pair's_order": {"agree": 3, "disagree": 0}, "mean_difference": -0.08, "mean_absolute_difference_as_percent_of_the_mean_size": 5.5, "mean_absolute_difference_in_changes_between_members_as_percent_of_their_mean_size": 1.1}, "r²SCAN with spin–orbit coupling against r²SCAN": {"on_each_member's_sign": {"agree": 3, "disagree": 0}, "on_each_pair's_order": {"agree": 2, "disagree": 0, "too_close_to_tell": 1}, "mean_difference": 0.51, "mean_absolute_difference_as_percent_of_the_mean_size": 35.0, "mean_absolute_difference_in_changes_between_members_as_percent_of_their_mean_size": 14.8}}}]}